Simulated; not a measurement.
{"formula": "FePaOsO6", "space_group": "C2/c", "property": "orbital make-up of the electronic states", "method": {"name": "r²SCAN+U (U = 2.5 eV on Fe), with Löwdin's projections of the states", "program": "our DFT code", "known_error": "In our tests on eleven compounds of Cr to Ni, VASP's U, which acts on other orbitals than our DFT code's, gave the d states 1 to 9 points more of the valence edge, in one made the lowest empty state another band's, and moved the d states' centre up by up to 0.4 eV and the anion's p down by up to 0.6 in the five where those were compared, while another choice of orbitals often changes a share by 10 to 60% of itself."}, "notes": ["Our DFT code projects the states on free atoms' orbitals, made orthogonal by Löwdin's method, and our own script averages over energy, so counts and shares are approximate.", "A shell's centre is the mean energy of the middle 80% of its filled states, over all its element's atoms, and its marks are the means around their 10% and 90% points. Its count includes its share of the bonds, so a formally empty shell has one too.", "What a shell has below the lowest energy that is counted, as in the 2s bands of N, O and F, is left out, so its count can be short.", "Energies are from the valence-band top, and states are counted down to −12 eV. A shell may have gaps between its marks, so its centre is a mean and needn't be a level. Weight in a distant band can pull a mark far out, and the centre too.", "The U lowers the filled states of the shell that it acts on and raises the empty ones, so these figures depend on its size.", "In reality the 5f states of Pa are much changed by spin–orbit coupling and by correlation, which are left out, so their figures are only a rough guide.", "The shares of the highest filled and the lowest empty state are means over any states that are degenerate with them. Those within 0.3 eV can differ, since a flatter band nearby can outweigh that state.", "The rest of the states lies in shells that aren't named, such as most elements' outer s, or in no orbital, as between the atoms. Most metals' empty p shells aren't projected on, so their neighbours' counts and shares take in part of that weight.", "The d shell of Pa is wide enough to take in part of the neighbours' states, so its weight in the filled states can be too high.", "These states are calculated without spin–orbit coupling, which would split Os 5d.", "The remaining notes are on the crystal's structure and ground state.", "Few compounds of Pa have been made, so a missing competing phase is likelier than usual.", "The magnetic orders were compared without spin–orbit coupling, which is strong on Os, and can change which is lowest.", "r²SCAN+U can choose the wrong magnetic order, or give one to a crystal that really has none.", "With a U, an order of the d orbitals can distort a crystal far more than it really does."], "caution": "The crystal's structure or ground state is in some doubt; see the notes after the results.", "values": {"filled_shells": {"Fe 3d": {"electrons_per_atom": 6.1, "centre_eV": -3.51, "lower_mark_eV": -6.0, "upper_mark_eV": -0.5}, "Pa 6d": {"electrons_per_atom": 1.5, "centre_eV": -5.09, "lower_mark_eV": -7.0, "upper_mark_eV": -2.4}, "Pa 5f": {"electrons_per_atom": 1.5, "centre_eV": -3.16, "lower_mark_eV": -5.7, "upper_mark_eV": -1.0}, "Os 5d": {"electrons_per_atom": 5.3, "centre_eV": -4.6, "lower_mark_eV": -7.0, "upper_mark_eV": -0.6}, "O 2p": {"electrons_per_atom": 4.8, "centre_eV": -4.04, "lower_mark_eV": -6.7, "upper_mark_eV": -1.8}}, "shares_within_0.3_eV_of_the_valence_band_top_percent": {"Fe 3d": 61, "O 2p": 20, "Os 5d": 13, "Pa 5f": 4, "Pa 6d": 1, "the rest": 1}, "shares_within_0.3_eV_of_the_conduction_band_bottom_percent": {"Os 5d": 59, "O 2p": 20, "Pa 5f": 13, "Pa 6d": 1, "the rest": 6}, "shares_of_the_highest_filled_state_percent": {"Fe 3d": 55, "O 2p": 23, "Os 5d": 16, "Pa 5f": 4, "Pa 6d": 1, "the rest": 1}, "shares_of_the_lowest_empty_state_percent": {"Os 5d": 62, "O 2p": 16, "Pa 5f": 15, "Pa 6d": 1, "the rest": 7}, "other_spins_edge_below_the_valence_band_top_eV": 1.19, "other_spins_edge_above_the_conduction_band_bottom_eV": 1.62, "top_and_bottom_have_opposite_spins": true}, "structure": {"cell": {"a": 5.489, "b": 9.252, "c": 8.826, "beta": 90.64}, "sites": [["Fe", "4a", 0, 0, 0], ["Pa", "4e", 0, 0.3375, 0.25], ["Os", "4e", 0, 0.6739, 0.25], ["O", "8f", 0.1441, 0.1696, 0.6282], ["O", "8f", 0.1505, 0.4803, 0.6296], ["O", "8f", 0.1952, 0.1699, 0.1313]], "relaxed_in": "r²SCAN+U (U = 2.5 eV on Fe)", "starting_structure": "a calculated one from the Alexandria database"}, "ground_state": {"method": "r²SCAN+U", "program": "our DFT code", "energy_above_hull_meV_per_atom": 156, "magnetic_order": "ferrimagnetic"}, "notes_on_the_results": {"notes": ["The remaining notes are on the crystal's structure and ground state.", "The crystal's relaxation began in space group P-31c with 18 atoms in the primitive cell, and didn't keep that symmetry.", "The electrons with a U may settle in several states, and this is the lowest that a search found in this cell.", "The crystal has moments on Os, which has no U, and in our tests on such compounds the gap in r²SCAN+U was typically a third of HSE06's."]}, "run_times": {"this_property": ["Our DFT code, r²SCAN+U single point with density of states (18 atoms, 144 k-points, 1,008-point k-mesh for the density of states, spin-polarised): 3.0 min on 16 vCPUs (Intel Xeon)."]}}